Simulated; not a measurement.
{"formula": "Ni4Pd2O9", "space_group": "P-3c1", "property": "magnetic ground state among collinear orders", "method": {"name": "r²SCAN+U (U = 2.4 eV on Ni)", "program": "dft", "known_error": "On oxides and halides with a U in our tests, it told rightly whether a magnet has a net moment or is an antiferromagnet in 158 of 184, missed measured ordered moments by 0.3 μB on average, and gave an order to 10 of 11 that really have none. Its competing phases and elements may have used any of our builds. Put on one zero, their energies agreed within 0.13 meV per atom in nine of ten, but about one magnetic run in fifty ended in another state."}, "notes": ["The moments are spins alone, and a site's is that within a sphere whose radius is about 0.4 of its atom's shortest bond.", "A label such as Ni1 counts that element's sites, in the structure's order.", "The polarisation is averaged over about 0.1 eV."], "caution": "Some of these results are doubtful; see the notes after them.", "values": {"magnetic_order": "ferromagnetic", "kind_of_order_is_decided_in_this_method": false, "net_moment_μB_per_formula_unit": 6.0, "magnetisation_T": 0.47, "site_moments_μB": {"Ni1": 1.33, "Ni2": 1.56, "Pd": 0.03, "O1": 0.06, "O2": -0.04}, "spin_polarisation_at_fermi_level_percent": 100, "whole_band_gap_of_the_insulating_spin_eV": 1.96, "list_of_orders": [{"order": "parallel spins", "energy_meV_per_magnetic_atom": 0}, {"order": "spins opposed in none of the Ni1–Ni2 pairs at 2.66 Å, none of the Ni1–Ni1 pairs at 2.92 Å, all of the Ni2–Ni2 pairs at 3.43 Å and none of the Ni1–Ni2 pairs at 3.70 Å", "energy_meV_per_magnetic_atom": 3.1}, {"order": "spins opposed in all of the Ni1–Ni2 pairs at 2.66 Å, all of the Ni1–Ni1 pairs at 2.92 Å, none of the Ni2–Ni2 pairs at 3.43 Å and none of the Ni1–Ni2 pairs at 3.70 Å", "energy_meV_per_magnetic_atom": 28}]}, "structure": {"cell": {"a": 5.017, "c": 13.597}, "sites": [["Ni", "4d", "1/3", "2/3", 0.013], ["Ni", "4d", "1/3", "2/3", 0.3176], ["Pd", "4c", 0, 0, 0.1499], ["O", "6f", 0.301, 0, 0.25], ["O", "12g", 0.0235, 0.3646, 0.9181]], "relaxed_in": "r²SCAN+U (U = 2.4 eV on Ni)", "starting_structure": "a calculated one from the Alexandria database"}, "ground_state": {"method": "r²SCAN+U", "program": "dft", "energy_above_hull_meV_per_atom": 40}, "notes_on_the_results": {"notes": ["By their coarse meshes of k-points, the list's energies can be several meV off.", "The magnetic order is undecided, since the lowest states are too close to rank with confidence. One of them has opposed spins and no net moment, and the values are for another.", "This is the lowest state found from 14 collinear starts. The list's distances and energies, per Ni, are from rougher runs with fewer k-points, on the structure relaxed from parallel spins. With the two compared states relaxed and with the full k-points, the best other state lies 2.0 meV per Ni higher. The list leaves out further states, from +34 up.", "The Ni ions lie on a symmetry axis and, by a rough count from the net moment, may have their d level partly filled, and no run started from a Jahn–Teller distortion that alternates from ion to ion. So r²SCAN+U could have missed a gap that needs such a distortion, or an order of the orbitals or charges.", "The electrons with a U may settle in several states, and this is the lowest that a search found in this cell.", "The ground state's Fermi level lies about 0.4 eV below a gap of about 0.7 eV, with 4 holes between them for every 30 atoms. It is a half-metal, with its gap in the minority spin.", "The crystal comes out as a metal with its U, which suits insulators: a U favours moments, and an order of charges or orbitals that would open a gap can be missed."]}}